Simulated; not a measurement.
{"formula": "ScMg3Zn8", "space_group": "R3m", "property": "relaxed structure and formation energy", "method": {"name": "r²SCAN", "program": "dft", "known_error": "On alloys and other crystals with few anions or none in our tests, it missed measured formation enthalpies by 0.05 eV per atom and volumes by 1.5% on average. Its competing phases and elements may have used any of our builds. Put on one zero, their energies agreed within 0.13 meV per atom in nine of ten, but about one magnetic run in fifty ended in another state."}, "notes": ["A learned potential took the relaxation's first steps, and DFT finished it. No distortion of lower symmetry was looked for, except any that an order of spins or orbitals brings, so the crystal may be unstable against one.", "The hull is built from a list of measured and predicted phases of these elements, in the same method. Most of those were relaxed by a learned potential and then loosely by DFT, which in a few left the potential's cell as it was.", "In our tests the cohesive energies of 22 transition metals missed by 0.4 eV per atom on average, and a compound carries its elements' errors in proportion.", "The states at the Fermi level are averaged over about 0.1 eV.", "A label such as Mg1 counts that element's sites, in the structure's order.", "The formation energy is relative to hcp Sc (ferromagnetic in r²SCAN, unlike the real metal; the moments lower that metal by about 40 meV per Sc atom), hcp Mg and hcp Zn."], "values": {"formation_energy_eV_per_atom": -0.216, "energy_above_hull_meV_per_atom": 16, "cohesive_energy_eV_per_atom": 1.96, "band_gap_eV": 0.0, "states_at_fermi_level_per_eV_per_atom": 0.34, "unenhanced_sommerfeld_coefficient_mJ_per_K2_per_mol_of_atoms": 0.8, "density_g_per_cm3": 5.48, "volume_Å3_per_atom": 16.19, "magnetic_order": "none", "dimensions_of_bonding": 3, "is_polar": true, "nearest_neighbours_Å": {"Zn–Zn": 2.57, "Mg–Zn": 3.01, "Sc–Zn": 3.02}, "neighbours": {"Sc": "12 Zn (6 at 3.02 and 6 at 3.03 Å) and 4 Mg (1 at 3.15 and 3 at 3.17 Å)", "Mg1": "12 Zn (6 at 3.02 and 6 at 3.03 Å), 1 Sc at 3.15 Å and 3 Mg at 3.15 Å", "Mg2": "12 Zn (3 at 3.01, 3 at 3.02 and 6 at 3.04 Å) and 4 Mg (3 at 3.15 and 1 at 3.16 Å)", "Mg3": "12 Zn (6 at 3.01, 3 at 3.03 and 3 at 3.05 Å), 1 Mg at 3.16 Å and 3 Sc at 3.17 Å", "Zn1": "6 Zn at 2.58 Å, 3 Sc at 3.03 Å and 3 Mg at 3.03 Å [icosahedron]", "Zn2": "6 Zn (3 at 2.57 and 3 at 2.59 Å) and 6 Mg (3 at 3.02 and 3 at 3.03 Å) [icosahedron]", "Zn3": "6 Zn (2 at 2.57, 3 at 2.58 and 1 at 2.59 Å), 4 Mg (1 at 3.01, 2 at 3.02 and 1 at 3.05 Å) and 2 Sc at 3.02 Å [icosahedron]", "Zn4": "6 Zn (3 at 2.57, 1 at 2.58 and 2 at 2.59 Å), 5 Mg (2 at 3.01, 1 at 3.03 and 2 at 3.04 Å) and 1 Sc at 3.03 Å [icosahedron]"}, "lowest_mixture_of_other_formulas": [{"formula": "MgZn2", "space_group": "P6_3/mmc", "share_of_atoms": 0.5, "formation_energy_eV_per_atom": -0.165, "structure_is_from": "the Materials Project"}, {"formula": "ScMgZn4", "space_group": "P6/mmm", "share_of_atoms": 0.5, "formation_energy_eV_per_atom": -0.295, "structure_is_by_analogy": true}], "energy_above_that_mixture_meV_per_atom": 14}, "structure": {"cell": {"a": 5.157, "c": 25.304}, "sites": [["Sc", "3a", 0, 0, 0], ["Mg", "3a", 0, 0, 0.1243], ["Mg", "3a", 0, 0, 0.4986], ["Mg", "3a", 0, 0, 0.6236], ["Zn", "3a", 0, 0, 0.312], ["Zn", "3a", 0, 0, 0.8123], ["Zn", "9b", 0.1664, 0.8336, 0.3953], ["Zn", "9b", 0.1659, 0.8341, 0.8953]], "relaxed_in": "r²SCAN", "before_relaxation": {"source": "a calculated one from the Alexandria database", "space_group": "R3m", "cell": {"a": 5.236, "c": 25.495}, "sites": [["Sc", "3a", 0, 0, 0], ["Mg", "3a", 0, 0, 0.1238], ["Mg", "3a", 0, 0, 0.4986], ["Mg", "3a", 0, 0, 0.6239], ["Zn", "3a", 0, 0, 0.312], ["Zn", "3a", 0, 0, 0.812], ["Zn", "9b", 0.1665, 0.8335, 0.395], ["Zn", "9b", 0.1661, 0.8339, 0.8953]]}}, "notes_on_the_results": {"notes": ["The crystal lies 16 meV per atom above another structure of this formula, one from the Materials Project in space group P3m1. That structure has a formation energy of −0.232 eV per atom and 16.1 Å³ per atom, and is listed with 12 atoms in its primitive cell. On its own mesh of k-points, that structure's gap is zero in r²SCAN.", "No lower state came from starting with parallel or opposed spins."]}, "run_times": {"relaxation_and_ground_state": ["The learned potential PET-MAD, first guess at the structure, which DFT may not use (12 atoms): 12 s on 4 vCPUs (Intel Xeon).", "r²SCAN single point, 7 runs (12 atoms): from 16 s (200 k-points, light settings) to 47 s (196 k-points, spin-polarised, light settings) on 4 vCPUs (Intel Xeon), summing to 3.5 min.", "r²SCAN single point, 3 runs (24 atoms, spin-polarised, light settings): from 20 s (98 k-points) to 40 s (100 k-points) on 16 vCPUs (Intel Xeon), summing to 91 s.", "r²SCAN relaxation, 2 runs (12 atoms): 14 s (196 k-points, 5 steps) and 22 s (500 k-points, 4 steps) on 16 vCPUs (Intel Xeon).", "r²SCAN single point with band energies (12 atoms, 256 k-points, bands at 150 k-points): 36 s on 16 vCPUs (Intel Xeon).", "Together these used 58 vCPU-minutes."]}}